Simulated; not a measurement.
{"formula": "BaRhF6", "space_group": "R-3", "property": "band gap", "method": {"name": "HSE06, without phonons or spin–orbit coupling", "program": "dft", "known_error": "In our one test on a magnet of a 4d or 5d metal HSE06's gap was about 2 eV wider than the measured one, and in 44 magnetic insulators of 3d metals it missed by 0.7 eV on average."}, "notes": ["The least direct gap is taken within one spin.", "An atomic sphere holds only a third to three quarters of a 4d or 5d ion's spin.", "Coordinates of k are in the reciprocal axes of the conventional cell.", "The remaining notes are on the crystal's structure and ground state.", "r²SCAN can choose the wrong magnetic order, or give one to a crystal that really has none."], "caution": "The crystal's structure or ground state is in some doubt; see the notes after the results.", "values": {"band_gap_eV": 2.18, "gap_type": "indirect", "valence_top_at": "zone-boundary point k = (0.5, 0, 0.5)", "conduction_bottom_at": "Γ", "least_direct_gap_eV": 2.36, "least_direct_gap_at": "zone-boundary point k = (0.5, 0, 0.5)", "sizes_of_the_largest_moments_within_atomic_spheres_μB": {"Rh": 0.63}}, "structure": {"cell": {"a": 5.386, "c": 15.183}, "sites": [["Ba", "3a", 0, 0, 0], ["Rh", "3b", 0, 0, 0.5], ["F", "18f", 0.015, 0.4304, 0.092]], "relaxed_in": "r²SCAN", "starting_structure": "a calculated one from the Alexandria database"}, "ground_state": {"method": "r²SCAN", "program": "dft", "energy_above_hull_meV_per_atom": 64, "band_gap_eV": 0.33, "magnetic_order": "ferromagnetic", "kind_of_order_is_decided_in_this_method": false}, "notes_on_the_results": {"notes": ["Both edges belong to the minority spin.", "The remaining notes are on the crystal's structure and ground state.", "The crystal lies 64 meV per atom above another structure of this formula, one built by analogy with a form of BaIrF₆, in space group R-3 too but with its atoms arranged differently.", "Another structure of this formula, one from the Materials Project in space group R-3m, lies 59 meV per atom below the crystal.", "The magnetic order is undecided, since the lowest states are too close to rank with confidence.", "The gap depends on the order: in r²SCAN and on the same k-points, another state, with opposed spins and no net moment, has a gap that is 0.16 eV wider.", "The ground state leaves out spin–orbit coupling, which is strong on Rh, and can change or remove the moments, and with them the order and any gap."]}, "run_times": {"this_property": ["HSE06 single point with band energies (8 atoms, 4×4×4 k-mesh, bands at 1 k-point, spin-polarised): 21 s on 16 vCPUs (AMD EPYC)."]}}